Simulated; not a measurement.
{"property": "XPS core-level shifts at a defect", "host": "wurtzite AlN", "formula": "AlN", "space_group": "P6_3mc", "defect": "Li on a site of Al next to an interstitial H", "symbol": "Li_Al–H_i(-1)", "charge": -1, "series": ["Core-level shifts of Li in wurtzite AlN", "Core-level shifts of the host's atoms around a guest on a site of Al next to an interstitial H in wurtzite AlN"], "method": "Every value is calculated by DFT, and not measured, in the plane-wave PAW program VASP 6.6.1. The cell has 160 sites, on a lattice from r²SCAN in our DFT code, with one mean-value k-point, a cutoff of 410 eV and the PAW files Al_GW, H, Li_GW and N. The start is the lowest state of this charge in an earlier search of many sites, shapes and spins, in r²SCAN and HSE06. Its relaxation is in the meta-GGA r²SCAN, as a closed shell. That state's bonds, charges and core levels are used to choose at most three atoms, within 5.5 Å of the defect. On that structure, r²SCAN, the screened hybrid HSE06 and the GGA PBEsol give each one's binding energy as the difference of two total energies (ΔSCF), without and with a whole core hole. Its electron leaves the cell, the valence electrons relax, and the atoms and the other core electrons are held. The hole has no spin, and there is no spin–orbit coupling. Such an energy holds a constant of the PAW file, so only its shift is given, from a reference in the same supercell. Our own code aligns each cell with the perfect one by its far atoms' core levels, and takes out the potential of a charged defect's images, as Kumagai and Oba's point charges (Phys. Rev. B 89, 195205) in the crystal's calculated static permittivity. Bader charges are from critic2, with the smooth valence density summed in the whole density's basins, so they can differ from all-electron ones. The warm-ups start from neutral atoms' density, which in a charged cell draws a harmless warning from VASP's mixer (BRMIX).", "definitions": "A positive shift is to a higher binding energy. It's that between two peaks of one sample, with one Fermi level, in the limit of few defects. A defect that moves the Fermi level also moves all the peaks together, which isn't counted. A charged defect's own potential is counted, with no screening by free carriers or by a nearby defect of the other sign. The initial-state part is from the Kohn–Sham core level in the ground state, and the screening part is the rest, which is negative where the electrons screen the hole better than at the reference. The final state is the one that an SCF with a closed shell reached, and there are no satellites, widths or intensities. Few atoms lie beside a dilute defect, so a shift doesn't show that its peak could be seen. A small v is a vacancy.", "lab_check": "This method missed its lab check, whose mark was a mean miss of 25%. On 36 shifts of a host's atom with one or two known bonds changed, r²SCAN's mean miss was 0.63 eV, or 56% of the measured shifts' mean size (59% in HSE06 and 52% in PBEsol). Of the 34 that were measured at 0.3 eV or more, it gave 33 the right sign and 1 almost no shift, but it gave the smaller shift of Si–H in silicon the wrong sign. All are lines of O, C, Si, Ge or As, so no metal's line was checked, and none was measured at a lone defect in a bulk crystal. They are of the same bond at a surface, at an interface or in a film, where its strain, screening and charge differ. Our shift was too large in 13 of the 14 where our defect was charged (mostly O–H), and too small in 15 of the 22 where it was neutral. On 6 shifts between two forms of a guest, mostly in heavily doped or implanted samples, r²SCAN's mean miss was 2.55 eV (89%), with every sign right. Most of that miss is from two shifts in SiO₂ between forms of opposite charge, which it made about 2.5 times too large.", "known_error": "In our tests in r²SCAN, a cell about twice as large moved 35 shifts at 16 charged defects by a mean 0.02 eV (1.5% of their mean size) and at most 0.08, and 12 shifts at 6 neutral ones by a mean 0.04 eV (6%) and at most 0.15, at a deep defect in silicon. A cutoff of 600 eV with harder PAW files for the light elements moved 20 shifts by a mean 0.01 eV (0.7%). Like atoms' core levels in the perfect cells differ by up to 0.04 eV, and mostly by under 0.01, so a shift of under 0.1 eV means little. Searching 61 defects again, with three times the random moves, found a lower state at 7 of their 183 stable charges (4%).", "notes": ["H has no core level.", "In our tests on a few gas molecules, the frozen core of this PAW file for Al put two Al 2p shifts a mean 0.15 eV (12%) off all-electron ΔSCF's in PySCF."], "lines": [{"line": "Li 1s", "atom": "Li1", "which": "the defect's own Li", "neighbours_in_r²SCAN": "1 H at 1.76 Å, 4 N at 1.92 to 2.36 Å and 3 Al at 2.56 to 2.57 Å", "Bader_charge_in_r²SCAN_e": 0.81, "against": "the line of Li_Al(-2) in the same crystal", "shift_eV": {"r²SCAN": 0.92, "HSE06": 0.92, "PBEsol": 0.88}, "agreement_between_methods": "The three methods agree on the sign. They span 0.04 eV, or 4% of their mean size.", "parts_in_r²SCAN_eV": {"initial_state": 1.11, "screening": -0.19}, "alignment_and_images_included_in_r²SCAN_eV": 0.42, "reference_sites_in_r²SCAN": [{"neighbours": "4 N at 2.02 to 2.06 Å", "Bader_charge_e": 0.83}]}, {"line": "N 1s", "atom": "N3", "which": "an N that is bonded to H, and is on or near a site of its own, 1.0 Å from the nearest part of the defect", "neighbours_in_r²SCAN": "1 H at 1.02 Å and 3 Al at 1.89 Å", "Bader_charge_in_r²SCAN_e": -2.03, "against": "the line of N in the perfect crystal", "shift_eV": {"r²SCAN": 0.64, "HSE06": 0.6, "PBEsol": 0.52}, "agreement_between_methods": "The three methods agree on the sign. They span 0.12 eV, or 20% of their mean size.", "parts_in_r²SCAN_eV": {"initial_state": 0.25, "screening": 0.39}, "alignment_and_images_included_in_r²SCAN_eV": -0.47, "reference_sites_in_r²SCAN": [{"neighbours": "4 Al at 1.89 to 1.90 Å", "Bader_charge_e": -2.4}]}, {"line": "Al 2p", "atom": "Al12", "which": "the Al whose bonds the defect changes most, or one of several such, which is on or near a site of its own, 2.6 Å from the nearest part of the defect", "neighbours_in_r²SCAN": "4 N at 1.84 to 1.92 Å and 1 Li at 2.57 Å", "Bader_charge_in_r²SCAN_e": 2.39, "against": "the line of Al in the perfect crystal", "shift_eV": {"r²SCAN": -0.72, "HSE06": -0.72, "PBEsol": -0.69}, "agreement_between_methods": "The three methods agree on the sign. They span 0.03 eV, or 4% of their mean size.", "parts_in_r²SCAN_eV": {"initial_state": -0.71, "screening": -0.01}, "alignment_and_images_included_in_r²SCAN_eV": -0.46, "reference_sites_in_r²SCAN": [{"neighbours": "4 N at 1.89 to 1.90 Å", "Bader_charge_e": 2.4}]}], "structure_in_r²SCAN": {"shape": "One Li lies 0.68 Å from a 4-fold site of Al, with 1 H at 1.76 Å, 4 N at 1.92 to 2.36 Å and 3 Al at 2.56 to 2.57 Å. One H lies between the sites, with 1 N at 1.02 Å. Those two atoms are 1.76 Å apart.", "largest_force_eV_per_Å": 0.02, "triplet_above_the_closed_shell_at_this_structure_and_k_point_eV": 5.37, "nearest_and_most_shifted_atoms": {"columns": "atom, x, y and z (Å from the defect's middle), Bader charge (e), and initial-state shift (eV; Al 2p, Li 1s and N 1s) from its own site in the perfect crystal, or for one of the defect's own atoms from its reference", "rows": ["Li1 0.003 0.003 -0.879 +0.81 +1.11", "H2 -0.003 -0.003 0.879 +0.38 –", "N3 0.002 0.000 1.895 -2.03 +0.25", "N4 -1.661 -0.961 -0.835 -2.35 -1.53", "N5 1.667 -0.962 -0.835 -2.35 -1.53", "N6 0.002 1.929 -0.836 -2.35 -1.52", "Al7 -1.592 -0.921 2.318 +2.40 -0.28", "Al8 1.596 -0.921 2.316 +2.40 -0.28", "Al9 0.003 1.842 2.317 +2.40 -0.28", "N10 0.003 0.001 -3.239 -2.41 -0.36", "Al11 0.003 1.834 -2.676 +2.39 -0.70", "Al12 1.588 -0.916 -2.674 +2.39 -0.71", "Al13 -1.582 -0.915 -2.675 +2.39 -0.70", "Al14 3.088 -0.013 -0.211 +2.40 -0.77", "Al15 -3.082 -0.012 -0.211 +2.40 -0.77", "Al16 1.535 2.682 -0.210 +2.40 -0.76", "Al17 -1.552 -2.667 -0.212 +2.40 -0.76", "Al18 1.558 -2.668 -0.212 +2.40 -0.76"]}, "references": {"Li_Al(-2)": "One Li lies on a 4-fold site of Al, with 4 N at 2.02 to 2.06 Å."}, "primitive_cell_Å": ["3.1071 0.0000 0.0000", "-1.5536 2.6908 0.0000", "0.0000 0.0000 4.9789"], "supercell_matrix": [[-4, 0, 0], [1, -2, 2], [2, 5, 0]], "nearest_image_Å": 12.4}, "run_times": ["r²SCAN relaxation in VASP, with core levels and a triplet's single point, 2 runs (160 to 161 atoms): 578 to 756 s each on 16 vCPUs (AMD EPYC, Intel Xeon).", "r²SCAN relaxation of the perfect cell in VASP, with core levels (160 atoms): 205 s on 16 vCPUs (AMD EPYC).", "r²SCAN single point in VASP, and its Bader charges in critic2, 3 runs (160 to 161 atoms): 201 to 417 s each on 16 vCPUs (AMD EPYC, Intel Xeon).", "r²SCAN single points without a core hole and with each, in VASP, from a semilocal warm-up, 4 runs (160 to 161 atoms): 252 to 735 s each on 16 vCPUs (AMD EPYC, Intel Xeon).", "HSE06 single point without a core hole, in VASP, from a semilocal warm-up, 3 runs (160 to 161 atoms): 387 to 627 s each on 16 vCPUs (AMD EPYC, Intel Xeon).", "HSE06 single point with a core hole, in VASP, from a semilocal warm-up, 6 runs (160 to 161 atoms): 383 to 736 s each on 16 vCPUs (AMD EPYC, Intel Xeon).", "PBEsol single points without a core hole and with each, in VASP, from a semilocal warm-up, 4 runs (160 to 161 atoms): 89 to 325 s each on 16 vCPUs (Intel Xeon).", "PBEsol single point without a core hole, in VASP, from a semilocal warm-up (160 atoms): 59 s on 16 vCPUs (Intel Xeon)."]}